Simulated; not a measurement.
{"formula": "NaIO2F2", "space_group": "Cmcm", "property": "quasiparticle band gap", "method": {"name": "G₀W₀ from r²SCAN, without phonons or spin–orbit coupling, but for the values that name the coupling", "program": "dft", "known_error": "In our tests on 11 crystals to which it gave over 7 eV, G₀W₀ from r²SCAN missed the measured band gap by 0.45 eV on average and by up to 0.9, and was too wide in all five oxides and too narrow in three of four fluorides."}, "notes": ["For the gap with spin–orbit coupling, each band edge is moved as the coupling moves it in r²SCAN.", "Excitons absorb light below this gap: by some tens of meV in a covalent semiconductor, by up to several tenths of an eV in an oxide, and by 1 to 4 eV where molecular ions or separate groups, such as NO₂⁻ or VO₄³⁻, hold them.", "The DFT code gives the quasiparticle levels, and our own scripts extrapolate them in plane waves and k-points and interpolate them onto a denser mesh of k-points.", "Coordinates of k are in the reciprocal axes of the conventional cell."], "values": {"band_gap_eV": 7.63, "gap_type": "indirect", "valence_top_at": "near k = (0.58, 0.33, 0.33)", "conduction_bottom_at": "zone-boundary point k = (0.5, 0.5, 0)", "least_direct_gap_eV": 7.72, "least_direct_gap_at": "near k = (0.5, 0, 0)", "numerical_error_eV": 0.07, "quasiparticle_weight_at_valence_top": 0.78, "quasiparticle_weight_at_conduction_bottom": 0.83, "gap_between_the_same_states_in_r²SCAN_eV": 4.98, "gap_between_the_same_states_with_bare_exchange_eV": 14.1, "band_gap_with_spin_orbit_eV": 7.55, "least_direct_gap_with_spin_orbit_eV": 7.63}, "structure": {"cell": {"a": 6.965, "b": 7.29, "c": 7.343}, "sites": [["Na", "4a", 0, 0, 0], ["I", "4c", 0, 0.464, 0.25], ["O", "8f", 0, 0.3112, 0.0606], ["F", "8g", 0.2073, 0.9642, 0.25]], "relaxed_in": "r²SCAN", "starting_structure": "a measured one from the Crystallography Open Database"}, "ground_state": {"method": "r²SCAN", "program": "dft", "energy_above_hull_meV_per_atom": 0, "band_gap_eV": 4.98, "band_gap_with_spin_orbit_eV": 4.9, "magnetic_order": "none"}, "notes_on_the_results": {"notes": ["On 32 k-points, with the screening and the empty bands cut off at 100 eV, G₀W₀'s gap is an unconverged 7.43 eV. Extrapolating the mesh, from 16 and 32 points, changes that by −0.01 eV. Extrapolating the basis, by runs with harder PAW files and cutoffs of up to 260 eV on a coarser mesh, and by a remainder that is fitted to higher cutoffs in small cells, changes it by +0.21 eV. The numerical error is about ±0.07 eV, mostly from the basis.", "Leaving out phonons usually makes so wide a gap wider than the real one, but G₀W₀ itself can fall short here, and the two errors then partly cancel: against measured gaps with the phonons' narrowing removed, G₀W₀ from r²SCAN was 0.3 eV too narrow in MgO and 0.9 in LiF."]}, "run_times": {"this_property": ["G₀W₀@r²SCAN quasiparticle energies with their ground state, 5 runs (12 atoms): from 7 s (4 k-points, 475 bands, 100 eV screening cutoff) to 29 s (32 k-points, 475 bands, 100 eV screening cutoff) on 4 vCPUs (AMD EPYC), summing to 92 s.", "G₀W₀@r²SCAN quasiparticle energies with their ground state (12 atoms, 4 k-points, 1,827 bands, 260 eV screening cutoff): 23 s on 16 vCPUs (AMD EPYC).", "r²SCAN+SOC single point with band energies (12 atoms, 75 k-points, with a search for the band edges over many further k-points): 11 s on 16 vCPUs (AMD EPYC).", "r²SCAN single point with band energies (12 atoms, 75 k-points, bands at 2 k-points): 5 s on 4 vCPUs (AMD EPYC).", "Together these used 16 vCPU-minutes."]}}